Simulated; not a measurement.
{"formula": "MnPd3O8", "space_group": "R-3m", "property": "Bader charges", "method": {"name": "r²SCAN, with Bader's analysis of the density", "program": "our DFT code", "known_error": "In our tests on over 100 crystals, our DFT code's and VASP's mean charges of an element differed by 0.01 e in the median, and by about 0.3 e at most, in perchlorates, where our DFT code's match a calculation with all the electrons."}, "notes": ["Sites are numbered by element in the order of the structure's list, and are given only where an element's atoms differ by 0.05 e or more.", "A Bader charge is not an oxidation state: in a salt it's usually smaller, and in an alloy it also counts how the atoms share the space.", "Our own script averages the atoms' charges, and gives any maximum of the density on a bond between two like atoms of a non-metal or metalloid to those atoms.", "The remaining notes are on the crystal's structure and ground state.", "r²SCAN can choose the wrong magnetic order, or give one to a crystal that really has none."], "caution": "The crystal's structure or ground state is in some doubt; see the notes after the results.", "values": {"mean_charges_e": {"Mn": 1.96, "Pd": 1.48, "O": -0.8}, "charges_of_unlike_sites_e": {"O1": -0.73, "O2": -0.83}, "mean_basin_volumes_Å3": {"Mn": 6.7, "Pd": 11.5, "O": 13.5}}, "structure": {"cell": {"a": 6.061, "c": 14.107}, "sites": [["Mn", "3a", 0, 0, 0], ["Pd", "9d", 0.5, 0, 0.5], ["O", "6c", 0, 0, 0.2365], ["O", "18h", 0.1422, 0.8578, 0.0836]], "relaxed_in": "r²SCAN", "starting_structure": "a calculated one, made by putting other elements into a structure from the Materials Project or the Crystallography Open Database and relaxing it with the learned potential PET-OMat"}, "ground_state": {"method": "r²SCAN", "program": "our DFT code", "energy_above_hull_meV_per_atom": 45, "magnetic_order": "antiferromagnetic"}, "notes_on_the_results": {"notes": ["The remaining notes are on the crystal's structure and ground state.", "Without a U, the gap in r²SCAN of a compound with moments on an open d shell can be several times too narrow."]}, "run_times": {"this_property": ["Our DFT code, r²SCAN single point with Bader charges (24 atoms, 200 k-points, spin-polarised): 34 s on 16 vCPUs (AMD EPYC)."]}}